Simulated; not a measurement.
{"formula": "TiNiIr", "space_group": "P6_3/mmc", "property": "electron–phonon coupling and superconductivity", "method": {"name": "Harmonic phonons and their coupling to the electrons by linear response in r²SCAN, without spin–orbit coupling, and then the isotropic Eliashberg equations, with an assumed μ* of 0.13, the conventional value (arXiv:cond-mat/9604124), which we take at the phonons' root mean square energy", "program": "dft", "known_error": "In our tests on 39 superconductors it gave 0.3 to 5.5 times the measured transition temperature, and typically 1.3 times, on 20 its λ was typically 1.5 times the value inferred from experiment, and a few metals that hardly superconduct, or don't, got transitions of up to 12 K."}, "notes": ["The mesh of phonons stands for a supercell 12 Å wide. The electrons' smearing of 0.4 eV, with which the phonons were calculated, can hide a weak charge-density wave. For the sums over the Fermi surface, the phonons and their coupling were interpolated onto a much denser mesh.", "Spin–orbit coupling is left out, which may matter with Ir.", "In our test, V and two compounds of Ni got three to five times their measured transitions, and other crystals that are rich in V, Cr or Ni may too.", "Our own script gets the gap at 0 K, which is Δ and not 2Δ, from the isotropic transition by Mitrović's fit, the coherence length from that gap, and the penetration depth from λ and the plasma energy, as means over directions for a crystal without defects."], "caution": "Some of these results are doubtful; see the notes after them.", "values": {"electron_phonon_coupling_lambda": 0.4, "lambda_by_the_element_that_moves": {"Ti": 0.1, "Ni": 0.15, "Ir": 0.14}, "three_lowest_branches_share_of_lambda_percent": 20, "most_strongly_coupled_share_of_the_zone_that_gives_half_of_lambda_percent": 38, "superconducting_temperature_K": 0.34, "superconducting_temperature_at_other_mu_star_K": {"0.10": 0.82, "0.16": 0.11}, "superconducting_temperature_anisotropic_K": 0.38, "superconducting_temperature_by_mcmillans_formula_K": 0.39, "superconducting_temperature_by_allen_and_dynes_formula_K": 0.4, "superconducting_gap_meV": 0.052, "london_penetration_depth_nm": 56, "coherence_length_nm": 1000, "sommerfeld_coefficient_with_phonon_enhancement_mJ_per_K2_per_mol_of_formula_units": 6.7, "states_of_both_spins_at_fermi_level_per_eV_per_atom": 0.68, "plasma_energy_eV": 4.2, "root_mean_square_fermi_speed_1e6_m_per_s": 0.36, "coupling_weighted_logarithmic_mean_phonon_energy_meV": 19, "coupling_weighted_root_mean_square_phonon_energy_meV": 22, "lambda_times_mean_square_phonon_energy_meV2": 190, "phonon_energy_below_which_half_of_lambda_lies_meV": 19, "highest_phonon_energy_meV": 39}, "structure": {"cell": {"a": 4.145, "c": 5.309}, "sites": [["Ti", "2c", "1/3", "2/3", 0.25], ["Ni", "2d", "1/3", "2/3", 0.75], ["Ir", "2a", 0, 0, 0]], "relaxed_in": "r²SCAN", "starting_structure": "a guess, made by putting other elements into another crystal's structure, and relaxing or resizing it with learned potentials"}, "ground_state": {"method": "r²SCAN", "program": "dft", "energy_above_hull_meV_per_atom": 0, "magnetic_order": "none"}, "notes_on_the_results": {"notes": ["The density of states is averaged over much less than 0.1 eV, and a mean over that range differs from it.", "The anisotropic transition temperature is from equations that let the gap vary over the Fermi surface, and follow the density of states away from the Fermi level. At a quarter of that temperature, the middle 90% of the states at the Fermi level have gaps of 0.049 to 0.067 meV, a spread of 30% of their mean. With a transition under 1 K, that spread is unsure, and isn't among the values.", "With an eighth of the points on the mesh for the Fermi surface, λ comes out 1% higher, and the transition within 0.1 K. The full mesh's density of states is within 3% of the converged one. The phonons' own mesh wasn't refined. The phonons were calculated directly at none of the wavevectors that would double the primitive cell, so an instability there could be missed."]}, "run_times": {"this_property": ["r²SCAN single point, 2 runs (6 atoms): 8 s (180 k-points) and 15 s (1,440 k-points) on 4 vCPUs (Intel Xeon).", "r²SCAN relaxation (6 atoms, 567 k-points, 2 steps): 12 s on 4 vCPUs (Intel Xeon).", "r²SCAN DFPT electron–phonon coupling with its ground state, Boltzmann resistivity and Eliashberg equations (6 atoms, 9×9×9 k-mesh, 3×3×3 q-mesh, 20×20×20 fine k- and q-mesh): 13 min on 60 vCPUs (Intel Xeon).", "Together these used 13 vCPU-hours."]}}